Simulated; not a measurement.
{"formula": "RbKVSe2S", "space_group": "C2/m", "property": "Bader charges", "method": {"name": "r²SCAN+rVV10, with Bader's analysis of the density", "program": "our DFT code", "known_error": "In our tests on over 100 crystals, our DFT code's and VASP's mean charges of an element differed by 0.01 e in the median, and by about 0.3 e at most, in perchlorates, where our DFT code's match a calculation with all the electrons."}, "notes": ["A Bader charge is not an oxidation state: in a salt it's usually smaller, and in an alloy it also counts how the atoms share the space.", "Our own script averages the atoms' charges, and gives any maximum of the density on a bond between two like atoms of a non-metal or metalloid to those atoms."], "caution": "The crystal's structure or ground state is in some doubt; see the notes after the results.", "structure": {"cell": {"a": 13.487, "b": 6.935, "c": 9.78, "beta": 127.4}, "sites": [["Rb", "4i", 0.212, 0, 0.8233], ["K", "4i", 0.4159, 0, 0.6483], ["V", "4i", 0.1068, 0, 0.1656], ["Se", "4i", 0.1078, 0, 0.3986], ["Se", "4i", 0.3031, 0, 0.2393], ["S", "4g", 0, 0.2536, 0]], "relaxed_in": "r²SCAN+rVV10", "starting_structure": "a calculated one from the Open Quantum Materials Database"}, "values": {"mean_charges_e": {"Rb": 0.82, "K": 0.82, "V": 1.42, "Se": -1.02, "S": -1.03}, "mean_basin_volumes_Å3": {"Rb": 28.9, "K": 21.8, "V": 10.9, "Se": 43.8, "S": 32.5}}, "ground_state": {"method": "r²SCAN+rVV10", "program": "our DFT code", "energy_above_hull_meV_per_atom": 2, "magnetic_order": "none"}, "notes_on_the_results": {"notes": ["The remaining notes are on the crystal's structure and ground state.", "The crystal's relaxation began in space group P-1 with 12 atoms in the primitive cell, and ended within 0.03 Å of the higher symmetry of space group C2/m.", "At its size, the gap in r²SCAN+rVV10 is typically 20 to 40% too narrow, by our tests, and can be under half the real one."]}, "run_times": {"this_property": ["Our DFT code, r²SCAN+rVV10 single point with Bader charges (12 atoms, 120 k-points): 14 s on 16 vCPUs (AMD EPYC)."]}}